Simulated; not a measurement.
{"material": "amorphous Ta₇₆Lu₁₃Sc₁₁ oxide", "family": "amorphous high-κ oxides", "design": {"base": "Ta", "second": "Lu", "second_percent": 13, "third": "Sc", "third_percent": 11, "fourth": null, "fourth_percent": 0, "nitrogen": 0}, "nominal_atomic_percent": {"Lu": 3.99, "O": 69.33, "Sc": 3.37, "Ta": 23.31}, "method": "The learned potential PET-MAD-S 1.6 cooled 6 melts of about 100 atoms (starting temperature 4100 to 4500 K) at 90 to 99 K/ps, with its pressure corrected to DFT's, to 45% of their starting temperature, and then to 300 K in a few ps. r²SCAN+rVV10 then relaxed each glass's atoms and volume at 0 K. Springs kept the hot anions from pairing. So fast a quench leaves more disorder than a real glass has, and the composition may really crystallise or unmix. VASP then calculated the cells in r²SCAN+rVV10 at one k-point, without spin. A cell counts as relaxed if no force is over 0.15 eV/Å. A learned potential proposes how the ions follow a strain or a field, and directions in which it slides are pinned. That can leave one cell's modulus a fifth too high. The moduli are Voigt's averages, an upper bound. Neighbours are counted within 1.32 times the cation's usual distance to its three nearest anions, and their means are over the cations. The mean bond length averages each kind of bond's median. The formation energy is from the elements' crystals and molecules, whose runs had their own cutoff and k-meshes, with no correction. The electrons' responses are plain r²SCAN's. The spectrum is of independent electrons on a finer mesh, with the empty bands raised by HSE06's shift. Tauc's line is fitted where α is 30,000 to 200,000 per cm, and no gap is given where it ends well below the cells' lowest transitions. The index is at 633 nm, from ε∞ in a finite field, with that spectrum's dispersion.", "check_against_measurements": {"summary": "Against measurements on dense films and bulk glasses of oxides and oxynitrides, this method's mean error, and its root-mean-square error in a change, were: density 1% low and 5% (45 cases); Young's modulus 18% low and 21% (29 cases); index 1% high and 3% (34 cases); dielectric constant κ 3% low and 37% (76 cases); Tauc gap 13% low and 23% (31 cases, and 1 with no value). Over amorphous materials of all sorts, they were 1% high and 2% for 50 bond lengths, and 1% high and 13% for 53 coordination numbers. No formation energy or thermal conductivity was compared.", "properties": {"density": {"bar": "met", "least_change_taken_as_resolved": "12%"}, "Young's modulus": {"bar": "missed, with an error in a change of 21% (23% among films), against a bar of 11% and 64% for predicting no change", "least_change_taken_as_resolved": "26%"}, "refractive index": {"bar": "missed, with an error in a change of 4.1% among films, against a bar of 3.5% and 19% for predicting no change", "least_change_taken_as_resolved": "7%"}, "dielectric constant κ": {"bar": "missed, with an error in a change of 37% (45% among films), against a bar of 15% and 90% for predicting no change", "least_change_taken_as_resolved": "57%"}, "Tauc gap": {"bar": "missed, with an error in a change of 23%, against a bar of 9% and 39% for predicting no change", "least_change_taken_as_resolved": "26%"}, "mean bond length": {"bar": "missed, with an error in a change of 2.7% among films, against a bar of 2% and 22% for predicting no change", "least_change_taken_as_resolved": "4%"}, "mean coordination number": {"bar": "missed, with an error in a change of 13% (15% among films), against a bar of 10% and 69% for predicting no change", "least_change_taken_as_resolved": "17%"}}}, "density_g_per_cm3": {"mean": 7.477, "standard_error": 0.11, "cells": 6}, "youngs_modulus_gpa": {"mean": 97.677, "standard_error": 2.449, "cells": 5}, "refractive_index": {"mean": 2.072, "standard_error": 0.022, "cells": 4}, "static_dielectric_constant": {"mean": 16.808, "standard_error": 0.951, "cells": 4}, "tauc_gap_ev": {"mean": 4.71, "standard_error": 0.06, "cells": 4}, "mean_coordination": {"mean": 5.793, "standard_error": 0.043, "cells": 6}, "mean_bond_length_angstrom": {"mean": 2.023, "standard_error": 0.003, "cells": 6}, "formation_energy_ev_per_atom": {"mean": -3.182, "standard_error": 0.004, "cells": 6}, "reuss_lower_bound_on_youngs_modulus_gpa": 83.599, "neighbours": {"Lu": {"O": {"number": 6.625, "median_distance_angstrom": 2.261}}, "O": {"Lu": {"number": 0.382, "median_distance_angstrom": 2.261}, "Sc": {"number": 0.281, "median_distance_angstrom": 2.104}, "Ta": {"number": 1.899, "median_distance_angstrom": 1.964}}, "Sc": {"O": {"number": 5.85, "median_distance_angstrom": 2.104}}, "Ta": {"O": {"number": 5.643, "median_distance_angstrom": 1.964}}}, "spectrum": {"note": "Near and below the gap it includes the defect states that so fast a quench leaves.", "photon_energy_ev": [3.7, 4.2, 4.7, 5.2, 5.7, 6.2, 6.7, 7.2, 7.7], "epsilon_2": [0.0, 0.0, 0.027, 0.539, 1.973, 3.871, 5.236, 5.45, 5.163]}, "notes_on_the_results": {"remarks": ["Cell 4 gave no elastic constants. They came out unstable, which this method's noise can cause.", "HSE06's highest filled and lowest empty levels at Γ, which may be a defect's, lie 4.72, 4.53, 4.78, 4.30 eV apart in the cells. It puts the six levels on each side of the gap 1.07 eV further apart, on average, than r²SCAN does.", "Tauc's line is fitted to the cells' mean r²SCAN spectrum of independent electrons, raised by that much, where α is 30,000 to 200,000 cm⁻¹. α first reaches 10,000 cm⁻¹ at 4.90 eV and 100,000 cm⁻¹ at 5.40 eV.", "The cells' own indices are 2.043, 2.029, 2.123, 2.093, and those cells' mean density is 7.518 g/cm³."]}, "run_times": ["melt and quench on the learned potential PET-MAD-S 1.6 (with VASP's single points, to correct its pressure), 6 runs (98 to 104 atoms): 4,521 to 7,981 s each on 4 vCPUs (Intel Xeon).", "r²SCAN+rVV10 relaxation in VASP, 6 runs (98 to 104 atoms): 3,252 to 10,303 s each on 16 vCPUs (AMD EPYC).", "r²SCAN response to a field in VASP, 4 runs (98 to 104 atoms): 2,107 to 4,803 s each on 16 vCPUs (AMD EPYC, Intel Xeon).", "r²SCAN+rVV10 force constants in VASP, 4 runs (98 to 104 atoms): 781 to 1,592 s each on 16 vCPUs (AMD EPYC, Intel Xeon).", "r²SCAN+rVV10 elastic constants in VASP, 5 runs (98 to 104 atoms): 1,306 to 2,772 s each on 16 vCPUs (AMD EPYC, Intel Xeon).", "HSE06 levels in VASP, 4 runs (98 to 104 atoms): 267 to 652 s each on 16 vCPUs (AMD EPYC, Intel Xeon).", "r²SCAN optical spectrum in VASP, 4 runs (98 to 104 atoms): 747 to 1,289 s each on 16 vCPUs (AMD EPYC, Intel Xeon).", "r²SCAN+rVV10 elastic constants in VASP, with no result: 1,381 s on 16 vCPUs (Intel Xeon)."]}